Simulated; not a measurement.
{"formula": "CuRuTeO6", "space_group": "C2/c", "property": "a calculation that gave no result", "of": {"calculation": "the electrons' response", "settings": {"functional": "hse06"}}, "method": {"name": "the electrons' response in HSE06, for the crystal as relaxed in r²SCAN", "program": "dft"}, "notes": ["The remaining notes are on the crystal's structure and ground state.", "r²SCAN binds monovalent Cu in oxides too weakly against divalent Cu and the metal, by about 0.1 eV for each Cu atom in our test against measurement. So it makes Cu₂O unstable against CuO and Cu, though the real one is stable.", "Without a U, r²SCAN can turn an insulating oxide or halide with moments into a metal.", "The magnetic orders were compared without spin–orbit coupling, which is strong on Ru, and can change which is lowest.", "r²SCAN can give a metal moments that are too large, or that the real one lacks, and can choose the wrong order."], "structure": {"cell": {"a": 5.215, "b": 8.728, "c": 8.913, "beta": 94.05}, "sites": [["Cu", "4a", 0, 0, 0], ["Ru", "4e", 0, 0.3294, 0.25], ["Te", "4e", 0, 0.6646, 0.25], ["O", "8f", 0.1331, 0.4979, 0.134], ["O", "8f", 0.1629, 0.1793, 0.6317], ["O", "8f", 0.1684, 0.1706, 0.1306]], "relaxed_in": "r²SCAN", "starting_structure": "a calculated one from the Alexandria database"}, "ground_state": {"method": "r²SCAN", "program": "dft", "energy_above_hull_meV_per_atom": 72, "magnetic_order": "ferromagnetic"}, "notes_on_the_results": {"notes": ["The electrons, or their response, did not reach self-consistency.", "The remaining notes are on the crystal's structure and ground state.", "The crystal's relaxation began in space group P-31c with 18 atoms in the primitive cell, and didn't keep that symmetry."]}, "run_times": {"this_calculation": ["HSE06 single point (18 atoms, 42 k-points, spin-polarised): 2.0 min on 16 vCPUs (Intel Xeon).", "HSE06 DFPT permittivity and Born charges with their ground state, stopped by an error, 2 runs (18 atoms, 42 k-points, spin-polarised): 14 min each on 32 vCPUs (Intel Xeon).", "Together these used 16 vCPU-hours."]}}